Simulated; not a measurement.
{"film": "Al3Ti", "face": "Al₃Ti(110)", "precursor": "Ti(CH3)2Cp2", "co_reactants": ["AlI3", "H2"], "abbreviations": {"CpH": "cyclopentadiene, C5H6", "Cp": "cyclopentadienyl, C5H5"}, "about": "A calculated cycle of thermal atomic layer deposition (ALD), in growth on one face of the film itself, so it says nothing of nucleation on another material. Its values are calculated, and use a measurement only where they say so. The precursor and the process may never have been tried, and volatility wasn't calculated. * marks an adsorbed species, (g) a gas and (s) a solid. Formulas show which atoms are joined, and no multiple bonds.", "caveat": "In rev-vdW-DF2's tests of this slab with Cl, CO and an adatom, a finer k-mesh than the energies' moved an energy of adsorption by up to 0.03 eV (1.9%), a wider cell (where the site was the same) by 0.007 eV (0.5%), and more held layers by 0.07 eV (4.5%), where the percentages are of those energies' mean size.", "series": ["Thermal ALD on Al₃Ti(110) with AlI3 and then H2, in which the metal's precursor changes", "Thermal ALD on Al₃Ti(110) from Ti(CH3)2Cp2, in which the co-reactant changes", "Thermal ALD from Ti(CH3)2Cp2 and AlI3 and then H2, in which the film or its face changes"], "conditions": "Ti(CH3)2Cp2 at 10 Pa for 2 s, then AlI3 at 100 Pa for 10 s, then H2 at 100 Pa for 10 s, each followed by 5 s in vacuum. Single AlI3 units are in equilibrium with larger molecules, which are taken to land as such units with no barrier.", "method": {"slab": "The slab was cut from the crystal at rev-vdW-DF2's lattice (a = 3.833, c = 8.610 Å), and is 8.1 Å thick, with its lowest 57% of atoms held and Al outermost. In rev-vdW-DF2 it had the lowest surface energy of 23 endings of 9 low-index faces that aren't polar, each in its smallest cell, at chemical potentials midway between those of the film's equilibria with its two neighbouring solids.", "dft": "Plane-wave PAW DFT in our DFT code. Each adsorbed fragment and each step was calculated alone on a slab about 11 to 14 Å wide. Learned potentials proposed poses and paths, and rev-vdW-DF2 gave the structures and the adsorbates' harmonic vibrations. r²SCAN+rVV10, optB88-vdW and RPBE are single points on those. optB88-vdW is close kin to rev-vdW-DF2, so their agreement shows little. RPBE has no dispersion, and can leave a molecule unbound on those structures, which acts as a false barrier to its landing, so its kinetics means little for bulky precursors.", "network": "The steps were listed by rule: the loss of each ligand, the scissions of small fragments, chosen transfers of H and of ligands, and the ways to volatile products. A step outside that list may be faster. A metal complex or silane that any of our cycles doses is taken only in the pose in which it lands, even where a step makes it on the face. Some have a form that is lower by 0.2 to about 2 eV, so such a step can be far too slow. A larger ligand breaks down only by the one or two routes that a rough search with the learned potential PET-MAD found easiest, and takes H in one order. That choice matters: for one Ru precursor, adding other cycles' carbon fragments cut the growth 7 to 600 times, and the precursor's own deposition thousands of times. The co-reactant by itself runs on all this cycle's steps, which depend on the precursor's ligands, so its own deposit, and whether growth counts as self-limited, can differ greatly between cycles on one face.", "rates": "Harmonic transition-state theory, on the adsorbates' own modes less a saddle's lowest, with those under 50 cm⁻¹ raised to that, and ideal gases with their full entropy. There's no tunnelling, and equivalent paths count once. Diffusion and a molecule's landing in its adsorbed state are assumed to have no barrier. An atom joins or leaves a solid, with no barrier, as a bare adatom. On a flat face a lone one usually lies well above the solid, so the last ligand may leave more easily at a real step or island. A metal atom can also do so with one of the face's O, as at a kink, and in a further run with one halogen. Either can give etching, which may or may not be real. Where DFT's layers of a compound film's own elements, or of Al or Zn, gather into islands, atoms also pass straight between those and the solids, which can speed etching as well as growth, though a step's values are a lone adatom's. Other atoms first have to leave theirs.", "simulation": "Our own mean-field rate equations, with 15 sites a nm² and nothing fitted to measurements, ran from the clean face for up to 100 cycles. Residues can go on building up for thousands, so even a growth that isn't marked as still changing may later fall, or stop. By-products never return, one with a metal, Si or B but no C or H leaves no faster than its vapour pressure in that functional allows (where it isn't also a reactant, and the calculated solids and 100 Pa of O2 can make it up; RPBE's is often many powers of ten above the others', and can give false etching), and the face keeps its structure. In a cycle, residues stay on top and block the face, and a solid that their chemical potentials favour is only noted. The precursor was also run by itself, on the steps that all its cycles on this face share, and once more with its metal's carbides, nitrides, oxides and phosphides free to grow and one atomic layer of the film within reach. Any carbon of its own can also become graphite, with no barrier, in a third such run, and in no other. In those three its own O, and its N except on a nitride, are crowded as its other fragments are. No other solid has a surface of its own, so the model can miss the growth of an oxide that ends a real window. The cycles ended sooner only where they repeated exactly, or were very slow to integrate. Any others are marked as still changing if their deposit varied by over 5% plus 0.005 atoms a nm² in the last 30, unless they swing. A swing's mean can depend on the time steps. The metal and each calculated compound of the film's two elements can grow, with no barrier to nucleation or to mixing, though a bare metal atom reaches a compound only through its pure solid, and one atomic layer of the earlier film can react in each cycle, or in the whole of a reactant's run by itself. Many windows rest on that depth. Bare foreign adatoms that are under 1e-20 a site name no solid, unless the face also holds islands of them, or bare carbon chains. A gas whose solids weren't calculated is assumed to have another halide's vapour pressure: TiI3 takes TiBr3's and TiI4 takes TiBr4's. In rev-vdW-DF2 at 300 °C, 37 pairs of one metal's like chlorides, bromides and iodides, of which at least one was under 100 Pa, differed by a mean 0.8 powers of ten (6% of the free energy of vaporisation), and Mo's and Rh's fluorides by up to 4.", "crowding": "A fragment's binding weakens as in DFT's layers of it, or of one with the same two or more atoms other than H, and steeply beyond the densest, which a small cell can make too sharp for a large ligand. Any other, and NH3, is raised by the layer's spreading pressure times its van der Waals footprint, and if it's volatile by at most its binding. Any attraction in DFT's layers is left out, unless single atoms gather into islands. A gas with a calculated vapour pressure counts as volatile above 1e-4 Pa, a sharp switch that can itself start or stop the growth. Only this cycle's own layers lend their curves, so another cycle on this face may crowd the same fragment differently. A molecule that may lie on top of the layer takes almost no room, so one that evaporates slowly can pile up past a layer. A metal complex's saddle is raised as its reactants are, and any other by the mean of its two sides. There are no hydrogen bonds between unlike species, so NH3 and H2O are hindered too much. In 5678 of our rev-vdW-DF2 calculations of a fragment or a saddle in a layer of another, made after this rule was chosen, the mean rise was 0.52 eV, and 0.80 eV by this rule, whose mean error was 0.50 eV (77% of the rises' mean size). 40% of those layers were of O, CO, Cl or F, and 75% on pure metals. A full layer can jam, since a step's products need their whole size in it, which can give a false lack of growth. Growth can be very sensitive to those sizes: making one residue 7% smaller cut one cycle's a hundredfold, and giving fragments that differ only in H their own sizes, in place of one, moved some onsets by over 200 K, in several functionals alike. The model also assumes that H crowds only H, that bare metal atoms crowd only each other, that a co-reactant's own O, N, halogen, Si, B, Al or Zn species crowd only each other (but for O beside a halide or oxide precursor), and that all the rest crowd each other. In DFT's layers those groups do crowd each other. The assumption stands in for a real layer's defects and for reactions on top of it, so the groups' amounts can add up to more than a real face holds. One further run has a single group. Where a layer was calculated in two cells, and its lone fragment binds more strongly in the wider one than in the narrower, that gain is left out, as is any smaller repulsion."}, "checks_against_measurements": ["This model missed our pass mark against published processes (70% of each outcome right, and temperatures within 50 K, better than guessing their median and 75% in order). So did an earlier version, whose cases guided its changes. It ran at its own doses, on flat faces, and is fitted to no case, but wasn't built blind to any. Growth counted, self-limited or not, at any temperature that the paper tried, unless one foreign solid stayed favoured. The figures are rev-vdW-DF2's. Its new cases are too few for a pass. Of 6 processes that grew the metal, it grew it in 3, but all of those are just old cases with one more dose. In 6 that grew an oxide or a nitride, it grew no metal, but nothing else either. For 7 precursors, its temperatures of decomposition were a mean 219 K from the published ones (42% of the absolute temperature; +162 K with its sign), or 120 K (23%; +40 K) if their carbon can become graphite, against 85 K for guessing their median. Many of the published ones are only upper bounds, and one is disputed. On the old cases, which are no test of the changes, it grew the metal in 19 of the 24 that did (RPBE in 4, and rev-vdW-DF2 in 2 if every adsorbate crowds every other), and wrongly in 3 of the 11 that didn't. It was off by 78 K (16%; +58 K) in 18 lowest reported temperatures of growth, against 47 K for guessing, and by 267 K (50%; +255 K) in 8 of decomposition, or 126 K (24%; +37 K) with graphite, against 86 K. Temperatures outside 50 to 650 °C count as those ends, and without graphite 9 of the 15 precursors didn't decompose below 650 °C. Most of the processes that grew the metal burn the ligands of Ru, Rh or Ir, and none confirms the model's growth from a chloride, or of a silicide or an aluminide.", "Against the tabulated enthalpies of 26 whole reactions of 12 precursors (halides, carbonyls and RuO₄), for each molecule of precursor, the mean absolute error was 1.57 eV (47% of the mean size) in rev-vdW-DF2, 1.59 (47%) in r²SCAN+rVV10, 1.94 (57%) in optB88-vdW and 1.76 (52%) in RPBE. Every one was too far uphill in every method, so the methods' spread doesn't show this error. VASP repeated three of them in all but RPBE, and was a further 0.05 to 0.36 eV uphill (2% to 13% of the error). In rev-vdW-DF2, 93 differences between them of over 0.3 eV (5.1 on average) were 15% off, and 95% had the right sign. So rev-vdW-DF2 missed our pass mark (0.5 eV and 15%). For 3 that burn two precursors' ligands, the mean absolute error was 5.53 eV (8.9% of the mean size) in rev-vdW-DF2, 4.46 (7.1%) in r²SCAN+rVV10, 5.67 (9.1%) in optB88-vdW and 4.88 (7.8%) in RPBE. So rev-vdW-DF2 missed our pass mark (the same).", "Against 15 barriers of small molecules on Ru, Rh, Ir and NiAl, derived from measurements (three are those of functionals that match molecular beams, one of them RPBE), the mean absolute error was 0.41 eV (46% of the mean size) in rev-vdW-DF2, 0.50 (55%) in r²SCAN+rVV10, 0.35 (39%) in optB88-vdW and 0.16 (18%) in RPBE. On average rev-vdW-DF2 put the 7 from the gas 0.56 eV (77%) too low, the 5 splittings on the surface 0.29 eV (31%) too low and the 3 recombinations 0.28 eV (22%) too high. In rev-vdW-DF2, 29 differences between them of over 0.2 eV (0.87 on average) were 58% off, and 86% had the right sign. So rev-vdW-DF2 missed our pass mark (0.2 eV and 25%, with differences under 50% off and 85% right in sign). RPBE met it. Trends between faces are barely tested. No measured case had a halogen, a precursor or a large ligand, or was on Mo or a silicide.", "Against 9 binding energies of H, O and small molecules on Ru, Rh and Ir, derived from measurements, the mean absolute error was 0.33 eV (29% of the mean size) in rev-vdW-DF2, 0.49 (43%) in r²SCAN+rVV10, 0.33 (29%) in optB88-vdW and 0.29 (25%) in RPBE. In rev-vdW-DF2, all of them were too strong. RPBE's error is mostly that of NH₃ and two alkanes, which it binds too weakly or not at all. In rev-vdW-DF2, 7 differences between them of over 0.2 eV (0.61 on average) were 25% off, and 100% had the right sign. So rev-vdW-DF2 missed our pass mark (0.2 eV and 25%, with differences under 50% off and 85% right in sign). Trends between faces are barely tested. No measured case had a halogen, a precursor or a large ligand, or was on Mo or a compound."], "this_network": {"fragments": 79, "steps": {"with a saddle": 106, "with no saddle on their lowest proposed path": 2, "with an estimated top": 6, "dropped, since a fragment of theirs falls apart by itself": 1}, "layers": 12}, "how_steps_are_given": "Each functional's list is the reaction energy and the barrier (electronic, in eV), and log10 of the rate constant per second at 200, 300 and 400 °C. All are for the bare face, and count from reactants that lie apart, so crowding changes them. A rate is the constant times each reactant's coverage, and a landing's is for one site at its dose's pressure. The bonds and the prefactor are rev-vdW-DF2's, and the prefactor goes with the electronic barrier at 300 °C. The lists of fastest steps rank only scissions, chosen transfers and desorption, and not additions or most other reverse steps, which may be faster.", "cycle": {"simulation": "rev-vdW-DF2's at 400 °C", "outcome": "etching, with solid C favoured; a dose converts or removes nearly all of the main solid within reach, so the amounts may depend on that assumed depth", "route": "A closed route for one unit of film, which doesn't run at any useful rate. It's pieced together from the commonest steps in any of that simulation's cycles, with a preference for taking up a co-reactant and for ordinary by-products.", "net": {"reaction": "Ti(CH3)2Cp2(g) + 7/2 [AlI3]2(g) + 17/2 H2(g) → Al3Ti(s) + 2 AlCp(g) + 2 Al(CH3)I2(g) + 17 HI(g)", "electronic energy, and free energy at 200, 300 and 400 °C with each gas at 1 bar, in eV": {"rev-vdW-DF2": [20.32, 13.44, 12.16, 10.92], "r²SCAN+rVV10": [22.17, 15.28, 14.01, 12.76], "optB88-vdW": [21.56, 14.68, 13.4, 12.15], "RPBE": [18.05, 11.16, 9.89, 8.64]}, "agreement": "The functionals agree on the sign at 300 °C, where they differ by up to 4.12 eV, or 33% of its mean size.", "by_other_methods": {"about": "Enthalpy at 298 K, partly from measurement. The gases and the solid's free atoms are in each method, in Gaussians, with rev-vdW-DF2's vibrations. The atoms condense by their elements' measured enthalpies of sublimation (CRC Handbook, 2000), and a compound forms from its elements in rev-vdW-DF2. It has no spin–orbit coupling, whose lowering of a heavy atom would put deposition further downhill. No rate or simulation uses it. Against the tabulated enthalpies of 12 reductions of gaseous halides and oxides by H₂, the mean absolute error was 0.46 eV (20% of the mean size) in ωB97M-V, 0.55 (23%) in ωB97M(2) and 0.35 (15%) in CCSD(T). So ωB97M-V missed our pass mark (0.5 eV and 15%). On the 26 reactions by which the slabs' methods were checked, the mean absolute error was 0.72 eV (21% of the mean size) in ωB97M-V, 0.85 (25%) in ωB97M(2) and 0.32 (9.4%) in CCSD(T). On the 3 that burn ligands, the mean absolute error was 1.68 eV (2.7% of the mean size) in ωB97M-V, 1.68 (2.7%) in ωB97M(2) and 0.32 (2.1%) in CCSD(T) (on the 1 that gave a value). No scored case had Rh or Ir.", "enthalpy_at_25_°C_eV": {"CCSD(T)": 21.34, "ωB97M-V": 20.09, "ωB97M(2)": 21.05}}}, "doses": [{"dose": "Ti(CH3)2Cp2", "sum": "6 Al3Ti(s) + Ti(CH3)2Cp2(g) + 4 I* → 7 TiAl2(s) + 2 AlCp(g) + 2 Al(CH3)I2(g)", "steps": [{"step": "Ti(CH3)2Cp2(g) → Ti(CH3)2Cp2*", "rev-vdW-DF2": [-0.65, 0.0, 3.7, 3.7, 3.7], "r²SCAN+rVV10": [-0.68, 0.0, 3.7, 3.7, 3.7], "optB88-vdW": [-0.75, 0.0, 3.7, 3.7, 3.7], "RPBE": [0.19, 0.19, -3.3, -2.7, -2.2]}, {"step": "Ti(CH3)2Cp2* → Ti(CH3)Cp2* + CH3*", "rev-vdW-DF2": [-0.39, 0.26, 10.9, 11.3, 11.7], "r²SCAN+rVV10": [-0.26, 0.1, 12.6, 12.8, 12.9], "optB88-vdW": [-0.34, 0.22, 11.3, 11.7, 11.9], "RPBE": [0.06, 0.22, 11.4, 11.8, 12.0], "bonds_at_the_saddle": "Ti–C 3.38 Å", "log10_prefactor": 13.7}, {"step": "Ti(CH3)Cp2* → TiCp2* + CH3*", "note": "Its top isn't a converged saddle, but is held where a learned potential's was.", "rev-vdW-DF2": [0.22, 0.25, 10.3, 10.8, 11.1], "r²SCAN+rVV10": [0.21, 0.21, 11.8, 12.0, 12.1], "optB88-vdW": [0.24, 0.24, 11.0, 11.3, 11.6], "RPBE": [0.15, 0.15, 12.4, 12.5, 12.5], "log10_prefactor": 13.0}, {"step": "TiCp2* → Ti(Cp)* + (Cp)*", "rev-vdW-DF2": [-0.44, 0.12, 11.2, 11.5, 11.6], "r²SCAN+rVV10": [-0.6, 0.03, 12.1, 12.2, 12.3], "optB88-vdW": [-0.47, 0.08, 11.6, 11.8, 11.9], "RPBE": [-0.77, 0.0, 12.6, 12.6, 12.6], "bonds_at_the_saddle": "Ti–C 3.64 Å", "log10_prefactor": 12.5}, {"step": "Ti(Cp)* → Ti(cyclo[CCHCHCHCH])* + H*", "rev-vdW-DF2": [0.64, 1.7, -4.1, -1.2, 0.8], "r²SCAN+rVV10": [0.74, 1.96, -6.8, -3.5, -1.1], "optB88-vdW": [0.63, 1.76, -4.7, -1.8, 0.3], "RPBE": [0.93, 1.9, -6.2, -3.0, -0.7], "bonds_at_the_saddle": "C–H 1.62 Å", "log10_prefactor": 13.7}, {"step": "Ti(cyclo[CCHCHCHCH])* → Ti* + cyclo[CCHCHCHCH]*", "rev-vdW-DF2": [1.87, 2.01, -7.8, -4.1, -1.4], "r²SCAN+rVV10": [1.96, 2.1, -8.7, -4.8, -2.1], "optB88-vdW": [1.81, 1.95, -7.1, -3.5, -0.9], "RPBE": [1.87, 1.95, -7.1, -3.5, -1.0], "bonds_at_the_saddle": "Ti–C 3.55 Å", "log10_prefactor": 13.6}, {"step": "cyclo[CCHCHCHCH]* + H* → (Cp)*", "rev-vdW-DF2": [-0.5, 0.51, 8.1, 9.0, 9.6], "r²SCAN+rVV10": [-0.49, 0.51, 8.1, 9.0, 9.6], "optB88-vdW": [-0.48, 0.63, 6.9, 8.0, 8.8], "RPBE": [-0.67, 0.54, 7.8, 8.7, 9.4], "bonds_at_the_saddle": "C–H 1.64 Å", "log10_prefactor": 13.5}, {"step": "Ti* → Ti(s)", "reaction_energy_eV": {"rev-vdW-DF2": -0.8, "r²SCAN+rVV10": -0.58, "optB88-vdW": -0.79, "RPBE": -0.67}}, {"step": "Al3Ti(s) → TiAl2(s) + Al*", "times": "6", "reaction_energy_eV": {"rev-vdW-DF2": 0.32, "r²SCAN+rVV10": 0.39, "optB88-vdW": 0.29, "RPBE": 0.32}}, {"step": "Al* + (Cp)* → Al(Cp)*", "times": "2", "rev-vdW-DF2": [-0.42, 0.37, 8.6, 9.3, 9.7], "r²SCAN+rVV10": [-0.59, 0.39, 8.4, 9.1, 9.6], "optB88-vdW": [-0.38, 0.39, 8.4, 9.1, 9.6], "RPBE": [-0.54, 0.38, 8.5, 9.2, 9.7], "bonds_at_the_saddle": "Al–C 2.56 Å", "log10_prefactor": 12.5}, {"step": "Al(Cp)* → AlCp(g)", "times": "2", "rev-vdW-DF2": [1.94, 1.94, -3.7, -0.3, 2.1], "r²SCAN+rVV10": [2.32, 2.32, -7.8, -3.7, -0.8], "optB88-vdW": [1.86, 1.86, -2.8, 0.4, 2.7], "RPBE": [1.3, 1.3, 3.1, 5.3, 6.8], "log10_prefactor": 16.7}, {"step": "1/2 Ti(s) + Al* → 1/2 TiAl2(s)", "times": "2", "reaction_energy_eV": {"rev-vdW-DF2": -0.69, "r²SCAN+rVV10": -0.79, "optB88-vdW": -0.66, "RPBE": -0.66}}, {"step": "Al* + I* → AlI*", "times": "2", "rev-vdW-DF2": [-0.14, 0.38, 8.3, 9.0, 9.5], "r²SCAN+rVV10": [-0.19, 0.43, 7.7, 8.5, 9.1], "optB88-vdW": [-0.15, 0.38, 8.3, 9.0, 9.5], "RPBE": [-0.2, 0.37, 8.4, 9.0, 9.5], "bonds_at_the_saddle": "Al–I 3.02 Å", "log10_prefactor": 12.3}, {"step": "AlI* + CH3* → Al(CH3)I*", "times": "2", "rev-vdW-DF2": [-0.51, 0.0, 12.4, 12.3, 12.2], "r²SCAN+rVV10": [-0.56, 0.0, 12.8, 12.6, 12.5], "optB88-vdW": [-0.49, 0.0, 12.1, 12.1, 12.0], "RPBE": [-0.39, 0.08, 11.0, 11.2, 11.2], "bonds_at_the_saddle": "Al–C 2.57 Å", "log10_prefactor": 12.3}, {"step": "Al(CH3)I* + I* → Al(CH3)I2*", "times": "2", "rev-vdW-DF2": [-0.03, 0.0, 12.1, 12.1, 12.1], "r²SCAN+rVV10": [-0.01, 0.02, 11.9, 11.9, 11.9], "optB88-vdW": [-0.04, 0.0, 12.2, 12.2, 12.1], "RPBE": [0.06, 0.09, 11.1, 11.3, 11.4], "bonds_at_the_saddle": "Al–I 3.20 Å", "log10_prefactor": 12.1}, {"step": "Al(CH3)I2* → Al(CH3)I2(g)", "times": "2", "rev-vdW-DF2": [2.01, 2.01, -3.2, 0.3, 2.8], "r²SCAN+rVV10": [2.09, 2.09, -4.1, -0.4, 2.1], "optB88-vdW": [1.99, 1.99, -3.0, 0.5, 2.9], "RPBE": [1.04, 1.04, 7.1, 8.8, 10.0], "log10_prefactor": 18.0}]}, {"dose": "AlI3", "sum": "7 TiAl2(s) + 7/2 [AlI3]2(g) → 7 Al3Ti(s) + 21 I*", "steps": [{"step": "[AlI3]2(g) → 2 AlI3*", "times": "7/2", "rev-vdW-DF2": [-3.86, 0.0, 3.1, 1.4, 0.2], "r²SCAN+rVV10": [-3.81, 0.0, 4.0, 2.5, 1.1], "optB88-vdW": [-3.72, 0.0, 3.4, 1.7, 0.4], "RPBE": [-2.08, 0.0, -0.9, -1.9, -2.6]}, {"step": "AlI3* → AlI2* + I*", "times": "7", "rev-vdW-DF2": [-0.03, 0.01, 12.2, 12.2, 12.2], "r²SCAN+rVV10": [-0.06, 0.0, 12.2, 12.2, 12.2], "optB88-vdW": [-0.04, 0.0, 12.2, 12.2, 12.2], "RPBE": [-0.14, 0.0, 12.2, 12.2, 12.2], "bonds_at_the_saddle": "Al–I 3.01 Å", "log10_prefactor": 12.3}, {"step": "AlI2* → AlI* + I*", "times": "7", "rev-vdW-DF2": [0.3, 0.3, 9.8, 10.2, 10.6], "r²SCAN+rVV10": [0.29, 0.29, 9.6, 10.1, 10.5], "optB88-vdW": [0.29, 0.29, 9.9, 10.3, 10.6], "RPBE": [0.2, 0.23, 10.0, 10.4, 10.7], "bonds_at_the_saddle": "Al–I 3.38 Å", "log10_prefactor": 12.9}, {"step": "AlI* → Al* + I*", "times": "7", "rev-vdW-DF2": [0.14, 0.52, 7.0, 7.9, 8.6], "r²SCAN+rVV10": [0.19, 0.62, 5.8, 7.0, 7.8], "optB88-vdW": [0.15, 0.52, 6.9, 7.9, 8.5], "RPBE": [0.2, 0.57, 6.4, 7.5, 8.2], "bonds_at_the_saddle": "Al–I 3.02 Å", "log10_prefactor": 12.5}, {"step": "TiAl2(s) + Al* → Al3Ti(s)", "times": "7", "reaction_energy_eV": {"rev-vdW-DF2": -0.32, "r²SCAN+rVV10": -0.39, "optB88-vdW": -0.29, "RPBE": -0.32}}]}, {"dose": "H2", "sum": "17/2 H2(g) + 17 I* → 17 HI(g)", "steps": [{"step": "H2(g) → H2*", "times": "17/2", "rev-vdW-DF2": [-0.05, 0.0, 5.8, 5.7, 5.7], "r²SCAN+rVV10": [-0.05, 0.0, 5.8, 5.7, 5.7], "optB88-vdW": [-0.06, 0.0, 5.8, 5.7, 5.7], "RPBE": [0.01, 0.01, 5.8, 5.7, 5.7]}, {"step": "H2* → 2 H*", "times": "17/2", "note": "Its top is the highest of several saddles.", "rev-vdW-DF2": [-0.25, 0.45, 5.3, 6.2, 6.7], "r²SCAN+rVV10": [-0.32, 0.46, 5.3, 6.2, 6.7], "optB88-vdW": [-0.21, 0.47, 5.2, 6.0, 6.6], "RPBE": [0.02, 0.55, 4.3, 5.3, 6.0], "bonds_at_the_saddle": "H–H 0.78 Å", "log10_prefactor": 10.2}, {"step": "H* + I* → HI*", "times": "17", "rev-vdW-DF2": [1.43, 1.43, -1.7, 0.9, 2.8], "r²SCAN+rVV10": [1.56, 1.56, -3.1, -0.2, 1.8], "optB88-vdW": [1.44, 1.44, -1.9, 0.7, 2.6], "RPBE": [1.28, 1.31, -0.5, 1.8, 3.5], "bonds_at_the_saddle": "I–H 1.74 Å", "log10_prefactor": 13.5}, {"step": "HI* → HI(g)", "times": "17", "rev-vdW-DF2": [0.3, 0.3, 11.6, 12.0, 12.3], "r²SCAN+rVV10": [0.28, 0.28, 11.9, 12.2, 12.5], "optB88-vdW": [0.34, 0.34, 11.2, 11.7, 12.0], "RPBE": [-0.02, 0.0, 13.0, 13.1, 13.1], "log10_prefactor": 14.7}]}]}, "competing_reactions": {"fastest_steps_of_each_reactant_and_ligand": {"Ti(CH3)2Cp2*": [{"step": "Ti(CH3)2Cp2* → Ti(CH3)2Cp2(g)", "rev-vdW-DF2": [0.65, 0.65, 11.1, 12.1, 12.8], "r²SCAN+rVV10": [0.68, 0.68, 10.8, 11.8, 12.6], "optB88-vdW": [0.75, 0.75, 10.1, 11.3, 12.1], "RPBE": [-0.19, 0.0, 13.0, 13.1, 13.1], "log10_prefactor": 17.8}, {"step": "Ti(CH3)2Cp2* → Ti(CH3)Cp2* + CH3*", "values": "as above"}, {"step": "Ti(CH3)2Cp2* → Ti(CH2)(CH3)Cp2* + H*", "rev-vdW-DF2": [-0.22, 1.14, 1.9, 3.7, 5.1], "r²SCAN+rVV10": [-0.24, 1.18, 1.5, 3.4, 4.8], "optB88-vdW": [-0.18, 1.17, 1.6, 3.5, 4.9], "RPBE": [0.45, 1.49, -1.8, 0.7, 2.4], "bonds_at_the_saddle": "C–H 1.49 Å", "log10_prefactor": 13.8}], "AlI3*": [{"step": "AlI3* → AlI2* + I*", "values": "as above"}, {"step": "AlI3* → AlI3(g)", "rev-vdW-DF2": [2.43, 2.43, -8.1, -3.8, -0.8], "r²SCAN+rVV10": [2.47, 2.47, -8.6, -4.2, -1.1], "optB88-vdW": [2.38, 2.38, -7.5, -3.3, -0.4], "RPBE": [1.36, 1.36, 3.3, 5.7, 7.3], "log10_prefactor": 17.6}], "H2*": [{"step": "H2* → H2(g)", "rev-vdW-DF2": [0.05, 0.05, 11.3, 11.2, 11.1], "r²SCAN+rVV10": [0.05, 0.05, 11.3, 11.2, 11.2], "optB88-vdW": [0.06, 0.06, 11.1, 11.1, 11.0], "RPBE": [-0.01, 0.0, 11.9, 11.8, 11.6], "log10_prefactor": 11.7}, {"step": "H2* → 2 H*", "values": "as above"}], "CH3*": [{"step": "CH3* → CH2* + H*", "rev-vdW-DF2": [0.15, 0.98, 3.3, 4.8, 5.8], "r²SCAN+rVV10": [0.12, 0.95, 3.6, 5.0, 6.0], "optB88-vdW": [0.17, 1.08, 2.2, 3.9, 5.1], "RPBE": [0.5, 1.29, 0.0, 2.0, 3.5], "bonds_at_the_saddle": "C–H 1.68 Å", "log10_prefactor": 13.3}, {"step": "CH3* → CH3(g)", "rev-vdW-DF2": [1.94, 1.94, -4.3, -0.9, 1.4], "r²SCAN+rVV10": [1.76, 1.76, -2.4, 0.7, 2.8], "optB88-vdW": [1.95, 1.95, -4.4, -1.0, 1.3], "RPBE": [1.61, 1.61, -0.8, 2.0, 3.9], "log10_prefactor": 16.1}], "(Cp)*": [{"step": "(Cp)* → cyclo[CCHCHCHCH]* + H*", "rev-vdW-DF2": [0.5, 1.02, 3.6, 5.2, 6.3], "r²SCAN+rVV10": [0.49, 1.0, 3.8, 5.3, 6.4], "optB88-vdW": [0.48, 1.1, 2.7, 4.4, 5.6], "RPBE": [0.67, 1.22, 1.5, 3.4, 4.8], "bonds_at_the_saddle": "C–H 1.64 Å", "log10_prefactor": 14.1}]}, "the_precursor_alone": {"about": "One dose and purge of the precursor on the clean face at 400 °C, in rev-vdW-DF2's simulation.", "gases_given_off_less_taken_up_per_nm2": {"H2(g)": 8.0, "Ti(CH3)2Cp2(g)": -1.3, "AlCp(g)": 0.081, "CpH(g)": 0.0079}, "left_on_each_nm2": {"CCC*": 3.2, "Ti(cyclo[CCHCHCHCH])*": 0.93, "C*": 0.21, "Al*": 0.2, "Ti(Cp)*": 0.14}, "one_of_its_routes": "Ti(CH3)2Cp2(g) → Ti(cyclo[CCHCHCHCH])* + 7/3 CCC* + 6 H2(g)", "steps": [{"step": "Ti(CH3)2Cp2(g) → Ti(CH3)2Cp2*", "values": "as above"}, {"step": "Ti(CH3)2Cp2* → Ti(CH3)Cp2* + CH3*", "values": "as above"}, {"step": "Ti(CH3)Cp2* → TiCp2* + CH3*", "values": "as above"}, {"step": "TiCp2* → Ti(Cp)* + (Cp)*", "values": "as above"}, {"step": "Ti(Cp)* → Ti(cyclo[CCHCHCHCH])* + H*", "values": "as above"}, {"step": "(Cp)* → cyclo[CCHCHCHCH]* + H*", "values": "as above"}, {"step": "cyclo[CCHCHCHCH]* → cyclo[CCCHCHCH]* + H*", "rev-vdW-DF2": [-0.14, 0.92, 4.7, 6.1, 7.1], "r²SCAN+rVV10": [-0.17, 1.07, 3.1, 4.8, 6.0], "optB88-vdW": [-0.07, 0.99, 3.9, 5.5, 6.6], "RPBE": [0.19, 1.23, 1.4, 3.4, 4.9], "bonds_at_the_saddle": "C–H 1.39 Å", "log10_prefactor": 14.2}, {"step": "cyclo[CCCHCHCH]* → CCHCHCHC*", "rev-vdW-DF2": [0.36, 0.56, 7.5, 8.5, 9.2], "r²SCAN+rVV10": [0.41, 0.64, 6.6, 7.8, 8.6], "optB88-vdW": [0.35, 0.49, 8.2, 9.1, 9.7], "RPBE": [0.61, 0.61, 6.8, 8.0, 8.9], "bonds_at_the_saddle": "C–C 2.10 Å", "log10_prefactor": 13.4}, {"step": "CCHCHCHC* → CHCHC* + CHC*", "rev-vdW-DF2": [0.39, 1.22, 0.8, 2.9, 4.4], "r²SCAN+rVV10": [0.36, 1.29, 0.0, 2.3, 3.9], "optB88-vdW": [0.29, 1.16, 1.4, 3.4, 4.9], "RPBE": [0.49, 1.27, 0.2, 2.5, 4.1], "bonds_at_the_saddle": "C–C 2.16 Å", "log10_prefactor": 13.6}, {"step": "CHCHC* → CCHC* + H*", "rev-vdW-DF2": [0.21, 1.04, 3.6, 5.3, 6.5], "r²SCAN+rVV10": [0.29, 1.17, 2.1, 4.1, 5.5], "optB88-vdW": [0.2, 1.07, 3.3, 5.0, 6.3], "RPBE": [0.38, 1.18, 2.0, 4.0, 5.4], "bonds_at_the_saddle": "C–H 1.58 Å", "log10_prefactor": 14.4}, {"step": "CCHC* → CCC* + H*", "rev-vdW-DF2": [-0.05, 1.43, -0.7, 1.8, 3.5], "r²SCAN+rVV10": [-0.15, 1.52, -1.5, 1.1, 2.9], "optB88-vdW": [-0.06, 1.46, -1.0, 1.5, 3.3], "RPBE": [0.0, 1.5, -1.4, 1.2, 3.0], "bonds_at_the_saddle": "C–H 1.32 Å", "log10_prefactor": 14.4}, {"step": "CH3* → CH2* + H*", "times": "2", "values": "as above"}, {"step": "CH2* → CH* + H*", "times": "2", "rev-vdW-DF2": [0.23, 0.62, 7.5, 8.5, 9.2], "r²SCAN+rVV10": [0.24, 0.68, 6.9, 7.9, 8.7], "optB88-vdW": [0.27, 0.65, 7.2, 8.2, 8.9], "RPBE": [0.42, 0.71, 6.6, 7.7, 8.5], "bonds_at_the_saddle": "C–H 1.67 Å", "log10_prefactor": 14.0}, {"step": "CH* → C* + H*", "times": "4/3", "rev-vdW-DF2": [0.78, 1.22, 1.5, 3.6, 5.0], "r²SCAN+rVV10": [0.83, 1.34, 0.3, 2.6, 4.2], "optB88-vdW": [0.74, 1.19, 1.8, 3.8, 5.3], "RPBE": [0.88, 1.3, 0.7, 2.9, 4.4], "bonds_at_the_saddle": "C–H 1.82 Å", "log10_prefactor": 14.3}, {"step": "2 CH* → C2H2*", "times": "1/3", "rev-vdW-DF2": [-0.17, 0.6, 6.7, 7.8, 8.6], "r²SCAN+rVV10": [-0.13, 0.7, 5.7, 7.0, 7.9], "optB88-vdW": [-0.13, 0.57, 7.0, 8.1, 8.9], "RPBE": [-0.27, 0.48, 8.0, 8.9, 9.5], "bonds_at_the_saddle": "C–C 2.08 Å", "log10_prefactor": 13.1}, {"step": "C2H2* → CHC* + H*", "times": "1/3", "rev-vdW-DF2": [0.56, 1.04, 4.1, 5.8, 7.0], "r²SCAN+rVV10": [0.61, 1.06, 3.9, 5.6, 6.8], "optB88-vdW": [0.54, 1.05, 4.0, 5.7, 6.9], "RPBE": [0.65, 0.96, 4.9, 6.4, 7.5], "bonds_at_the_saddle": "C–H 1.72 Å", "log10_prefactor": 14.9}, {"step": "CHC* → C2* + H*", "times": "4/3", "rev-vdW-DF2": [0.48, 1.13, 2.6, 4.5, 5.9], "r²SCAN+rVV10": [0.54, 1.21, 1.8, 3.8, 5.3], "optB88-vdW": [0.47, 1.1, 3.0, 4.9, 6.2], "RPBE": [0.53, 1.1, 3.0, 4.8, 6.1], "bonds_at_the_saddle": "C–H 1.83 Å", "log10_prefactor": 14.5}, {"step": "C2* + C* → CCC*", "times": "4/3", "rev-vdW-DF2": [-1.58, 0.79, 4.4, 5.9, 6.9], "r²SCAN+rVV10": [-1.74, 0.88, 3.5, 5.1, 6.3], "optB88-vdW": [-1.57, 0.78, 4.5, 6.0, 7.0], "RPBE": [-1.68, 0.93, 3.0, 4.7, 5.9], "bonds_at_the_saddle": "C–C 2.04 Å", "log10_prefactor": 12.9}, {"step": "2 H* → H2*", "times": "6", "note": "Its top is the highest of several saddles.", "rev-vdW-DF2": [0.25, 0.7, 6.2, 7.6, 8.6], "r²SCAN+rVV10": [0.32, 0.78, 5.4, 7.0, 8.1], "optB88-vdW": [0.21, 0.68, 6.4, 7.8, 8.8], "RPBE": [-0.02, 0.54, 7.9, 9.1, 9.9], "bonds_at_the_saddle": "H–H 0.78 Å", "log10_prefactor": 13.8}, {"step": "H2* → H2(g)", "times": "6", "values": "as above"}]}, "by_thermodynamics": {"about": "Each reactant's most favourable overall reaction by itself or with the film, whatever its rate, among the calculated solids and this network's gases, by rev-vdW-DF2's free energy at 300 °C.", "Ti(CH3)2Cp2": {"reaction": "11 Al3Ti(s) + Ti(CH3)2Cp2(g) → 12 TiC(s) + 33 Al(s) + 8 H2(g)", "electronic energy, and free energy at 200, 300 and 400 °C with each gas at 1 bar, in eV": {"rev-vdW-DF2": [-4.27, -10.56, -11.47, -12.38], "r²SCAN+rVV10": [-3.95, -10.24, -11.15, -12.06], "optB88-vdW": [-4.44, -10.72, -11.63, -12.54], "RPBE": [0.05, -6.24, -7.14, -8.06]}, "agreement": "The functionals agree on the sign at 300 °C, where they differ by up to 4.49 eV, or 43% of its mean size."}, "AlI3": "none", "H2": "none"}, "decomposition_in_the_gas": {"method": "Single points in Gaussian bases in our DFT code, on PBE0-D3(BJ) structures, for the single steps that a search with the learned potential OrbMol-v2 found likeliest. Saddles have transition-state theory's rates, and bonds that break without one a ceiling, from rejoining at every collision. The rates are for 10 Pa of the vapour in 100 Pa of N2, and are forward ones alone, so less is lost where the products rejoin. Surfaces, chains and routes of several steps aren't counted, and can be far faster. Against 5 measured rates of silanes' and aluminium alkyls' eliminations at high pressure, the rates were off by a mean factor of 18.1 in ωB97M-V, 19.8 in PBE0-D3(BJ) and 86.0 in r²SCAN-D4. As free-energy barriers, in ωB97M-V, 8 differences between them of over 0.2 eV (0.68 on average) were 29% off, and 100% had the right sign. So ωB97M-V missed our pass mark (tenfold, with differences under 50% off and 85% right in sign). No transition metal's rate was checked, nor the slowing at low pressure. These rates aren't in the simulation.", "Ti(CH3)2Cp2": {"fastest_at_400_°C": "Ti(CH3)2Cp2 → Ti(CH3)Cp2 + CH3", "log10 of a ceiling on the calculated channels' forward rate per second at 200, 300 and 400 °C": {"ωB97M-V": [1.0, 4.1, 6.0], "PBE0-D3(BJ)": [1.0, 4.1, 6.0], "r²SCAN-D4": [0.5, 3.6, 5.8], "ωB97M(2)": [-0.6, 2.1, 4.5], "CCSD(T)": [-0.4, 2.2, 4.4]}}, "AlI3": {"fastest_at_400_°C": "AlI3 → AlI2 + I", "log10 of a ceiling on the calculated channels' forward rate per second at 200, 300 and 400 °C": {"ωB97M-V": [-21.0, -15.3, -11.3], "PBE0-D3(BJ)": [-20.9, -15.2, -11.2], "r²SCAN-D4": [-20.4, -14.8, -10.9], "ωB97M(2)": [-22.0, -16.1, -12.0], "CCSD(T)": [-21.9, -16.1, -12.0]}, "notes_on_the_results": {"doubts": ["The splitting of Al2I6 isn't counted as decomposition. In ωB97M-V, 14.1% of the formula units in 10 Pa are single AlI3 at 100 °C, and 100% at 400 °C. The total lacks their reactions with each other, and the oligomers' own channels."]}}, "H2": {"fastest_at_400_°C": "H2 → 2 H", "log10 of a ceiling on the calculated channels' forward rate per second at 200, 300 and 400 °C": {"ωB97M-V": [-39.8, -31.6, -25.8], "PBE0-D3(BJ)": [-38.0, -30.1, -24.5], "r²SCAN-D4": [-39.4, -31.3, -25.6], "ωB97M(2)": [-39.8, -31.6, -25.8], "CCSD(T)": [-40.2, -31.9, -26.1]}}}}, "simulated_growth": {"about": "Simulated every 25 °C. Growth is the metal's atoms a nm² in the last cycle, and counts from 0.15. It's unlimited, as in chemical vapour deposition, if it's over 30 or if a dose of the precursor by itself still deposits over a quarter as much after 200 to 1,900 s of it, on the shared steps, which lack any traps or routes that this cycle's add. That deposit may then still be changing, by tenfold or more. What one reactant deposits otherwise is named at about that share, and etching is a net loss of the metal. Such rates assume an endless supply of gas. Self-limited growth needn't be saturated, since the cycle may clear the residues that stop a reactant by itself. A window is where growth is self-limited, the metal's share of the deposit is within 9 at.% of the film's, the precursor doesn't go on depositing with its residues, and no foreign solid is named. One is named only if it's favoured at the end of every dose (in unlimited growth, of the precursor's), among the elements and the incomplete set of compounds, nearly all binary, that were calculated. The face also has to hold over one atom a nm² of each of its foreign elements, even if only in whole ligands, so a solid may be favoured within a window too. Of several, the one that gains most for each of its atoms is named, though another may be more stable. All four functionals put every checked deposition from a halide, a carbonyl or RuO4 too far uphill, by about half of its enthalpy's mean size, so a lack of growth, or etching, may be false even where they agree.", "doubt": "The precursor's carbon has no sink in the model's main runs, so any that stays shuts the face, and limits the growth by assumption. A lack of deposition by the precursor alone, or a window's upper end, is therefore no sign that it's stable. In the other limit, if its carbon can also become graphite with no barrier, which may be too easy, the precursor alone first goes on depositing at 400 °C in rev-vdW-DF2. Only bare C atoms and chains become graphite, so any other fragments can jam the face, and delay that by over 100 K. In rev-vdW-DF2 at 350 to 400 °C a dose converts or removes nearly all of the main solid in the one layer within reach, so with a deeper reach it might go on.", "rev-vdW-DF2": {"outcomes": {"50 to 275 °C": "no growth of Al3Ti, with solid TiC favoured", "300 to 325 °C": "etching, with solid TiC favoured", "350 °C": "etching, with solid C favoured; a dose converts or removes nearly all of the main solid within reach, so the amounts may depend on that assumed depth", "375 °C": "etching, with solid TiC favoured; a dose converts or removes nearly all of the main solid within reach, so the amounts may depend on that assumed depth", "400 to 650 °C": "etching, with solid C favoured; a dose converts or removes nearly all of the main solid within reach, so the amounts may depend on that assumed depth"}, "°C": [100, 150, 200, 250, 300, 350, 400], "Ti in a cycle": [0, 0, 0, -0.038, -0.51, -3.8, -3.8], "Al in a cycle": [0, 0, -0.0056, -0.11, -1.5, -11, -11], "Ti from the precursor alone, with no sink for its carbon": [0, 0, 0, 0, 0, 0.015, 0], "Ti from the precursor alone, if its residues can form solids, and its carbon graphite, with no barrier": [0, 0, 0, 0, 0, 0.033, 0.52], "C left in broken ligands by its first dose": [2.8, 3.5, 5.0, 7.3, 9.5, 14, 15], "at_275_°C_where_the_cycles_give_no_growth": {"left_on_each_nm2": {"CCC*": 2.5, "I*": 1.7, "AlI2*": 1.7, "Ti(Cp)*": 1.6}}}, "r²SCAN+rVV10": {"outcomes": {"50 to 375 °C": "no growth of Al3Ti, with solid TiC favoured", "400 to 450 °C": "etching, with solid TiC favoured", "475 to 650 °C": "etching, with solid C favoured; a dose converts or removes nearly all of the main solid within reach, so the amounts may depend on that assumed depth"}, "°C": [100, 150, 200, 250, 300, 350, 400], "Ti in a cycle": [0, 0, 0, 0, 0, -0.021, -0.21], "Al in a cycle": [0, 0, 0, 0, -0.0056, -0.063, -0.63], "Ti from the precursor alone, with no sink for its carbon": [0, 0, 0, 0, 0, 0, 0.021], "Ti from the precursor alone, if its residues can form solids, and its carbon graphite, with no barrier": [0, 0, 0, 0, 0, 0, 0.065], "C left in broken ligands by its first dose": [3.4, 3.5, 3.6, 4.0, 5.4, 8.3, 10], "at_375_°C_where_the_cycles_give_no_growth": {"left_on_each_nm2": {"CCC*": 4.1, "AlI2*": 1.4, "Ti(Cp)*": 0.74, "Al*": 0.73}}}, "optB88-vdW": {"outcomes": {"50 to 250 °C": "no growth of Al3Ti, with solid TiC favoured", "275 °C": "etching, with solid TiC favoured", "300 to 350 °C": "etching, with solid TiC favoured; a dose converts or removes nearly all of the main solid within reach, so the amounts may depend on that assumed depth", "375 to 650 °C": "etching, with solid C favoured; a dose converts or removes nearly all of the main solid within reach, so the amounts may depend on that assumed depth"}, "°C": [100, 150, 200, 250, 300, 350, 400], "Ti in a cycle": [0, 0, -0.009, -0.14, -2.6, -3.8, -3.8], "Al in a cycle": [0, -0.0095, -0.027, -0.42, -7.8, -11, -11], "Ti from the precursor alone, with no sink for its carbon": [0, 0, 0, 0, 0, 0.019, 0], "Ti from the precursor alone, if its residues can form solids, and its carbon graphite, with no barrier": [0, 0, 0, 0, 0.0052, 0.11, 1.4], "where_the_film_loses_almost_only_Al,_which_can't_last": "125 to 150 °C", "C left in broken ligands by its first dose": [4.1, 3.9, 5.0, 6.6, 8.7, 13, 15], "at_250_°C_where_the_cycles_give_no_growth": {"left_on_each_nm2": {"Ti(Cp)*": 2.2, "AlI2*": 2.0, "CCC*": 1.8, "I*": 1.4}}}, "RPBE": {"outcomes": {"50 to 225 °C": "no growth of Al3Ti", "250 to 275 °C": "etching", "300 to 550 °C": "etching, with solid C favoured; a dose converts or removes nearly all of the main solid within reach, so the amounts may depend on that assumed depth", "575 to 650 °C": "etching; a dose converts or removes nearly all of the main solid within reach, so the amounts may depend on that assumed depth"}, "°C": [100, 150, 200, 250, 300, 350, 400], "Ti in a cycle": [0, 0, -0.018, -0.53, -3.8, -3.8, -3.8], "Al in a cycle": [0, 0, -0.055, -1.6, -11, -11, -11], "Ti from the precursor alone, with no sink for its carbon": [0, 0, 0, 0, 0, 0, 0.012], "Ti from the precursor alone, if its residues can form solids, and its carbon graphite, with no barrier": [0, 0, 0, 0, 0, 0, 0.025], "C left in broken ligands by its first dose": [0, 0, 0, 0, 0, 0.0074, 0.037], "at_225_°C_where_the_cycles_give_no_growth": {"left_on_each_nm2": {"Al*": 0.11, "Ti(Cp)*": 0.071}}}, "rev-vdW-DF2, if every adsorbate crowds every other": {"50 to 275 °C": "no growth of Al3Ti, with solid TiC favoured", "300 to 325 °C": "etching, with solid TiC favoured", "350 to 450 °C": "etching, with solid TiC favoured; a dose converts or removes nearly all of the main solid within reach, so the amounts may depend on that assumed depth", "475 to 650 °C": "etching, with solid C favoured; a dose converts or removes nearly all of the main solid within reach, so the amounts may depend on that assumed depth"}, "rev-vdW-DF2, if a metal atom can join or leave the film with one halogen, as at a kink": {"50 to 225 °C": "no growth of Al3Ti, with solid TiC favoured", "250 to 275 °C": "etching, with solid TiC favoured", "300 °C": "etching, with solid TiC favoured; a dose converts or removes nearly all of the main solid within reach, so the amounts may depend on that assumed depth", "325 to 650 °C": "etching, with solid C favoured; a dose converts or removes nearly all of the main solid within reach, so the amounts may depend on that assumed depth"}}, "one_simulated_cycle": {"about": "Cycle 20 of rev-vdW-DF2's simulation at 400 °C, on each nm². Only the largest amounts are given.", "doses": [{"dose": "Ti(CH3)2Cp2", "gases_given_off_less_taken_up": {"AlI(g)": 0.9, "AlI3(g)": 0.048}, "left_after_its_purge": {"CCC*": 5.3, "I*": 0.66, "AlI2*": 0.26, "Al*": 0.18, "AlI*": 0.057}, "change_in_solids": {"Al3Ti(s)": -1.4, "TiAl2(s)": 1.4}}, {"dose": "AlI3", "gases_given_off_less_taken_up": {"AlI(g)": 25, "AlI3(g)": -15, "TiI4(g)": 3.8, "I2(g)": 0.47, "I(g)": 0.078}, "left_after_its_purge": {"CCC*": 5.3, "I*": 4.4}, "change_in_solids": {"Al3Ti(s)": -2.3, "TiAl2(s)": -1.4}}, {"dose": "H2", "gases_given_off_less_taken_up": {"HI(g)": 2.1, "H2(g)": -1.0}, "left_after_its_purge": {"CCC*": 5.3, "I*": 2.3}, "change_in_solids": {}}]}, "simulated_window_up_to_400_°C": {"rev-vdW-DF2": "none", "r²SCAN+rVV10": "none", "optB88-vdW": "none", "RPBE": "none", "agreement": "No functional has one.", "rev-vdW-DF2, if every adsorbate crowds every other": "none", "rev-vdW-DF2, if a metal atom can join or leave the film with one halogen, as at a kink": "none"}}